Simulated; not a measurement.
{"formula": "CaGe2", "space_group": "R-3m", "property": "relaxed structure and formation energy", "method": {"name": "r²SCAN", "program": "dft", "known_error": "On alloys and other crystals with few anions or none in our tests, it missed measured formation enthalpies by 0.05 eV per atom and volumes by 1.5% on average."}, "notes": ["A learned potential took the relaxation's first steps, and DFT finished it. No distortion of lower symmetry was looked for, except any that an order of spins or orbitals brings, so the crystal may be unstable against one.", "The hull is built from a list of measured and predicted phases of these elements, in the same method. Most of those were relaxed by a learned potential and then loosely by DFT, which in a few left the potential's cell as it was.", "The states at the Fermi level are averaged over about 0.1 eV.", "The formation energy is relative to fcc Ca and diamond Ge.", "The relaxed crystal is itself among the listed phases, one from the Materials Project."], "values": {"formation_energy_eV_per_atom": -0.56, "energy_above_hull_meV_per_atom": 0, "cohesive_energy_eV_per_atom": 3.84, "band_gap_eV": 0.0, "states_at_fermi_level_per_eV_per_atom": 0.15, "unenhanced_sommerfeld_coefficient_mJ_per_K2_per_mol_of_atoms": 0.35, "density_g_per_cm3": 4.29, "volume_Å3_per_atom": 23.89, "magnetic_order": "none", "dimensions_of_bonding": 3, "is_polar": false, "nearest_neighbours_Å": {"Ge–Ge": 2.54, "Ca–Ge": 3.09}, "neighbours": {"Ca": "8 Ge (6 at 3.09 and 2 at 3.17 Å)", "Ge": "3 Ge at 2.54 Å and 4 Ca (3 at 3.09 and 1 at 3.17 Å)"}, "shortest_distances_of_other_pairs_Å": {"Ca–Ca": 3.97}, "lowest_mixture_of_other_formulas": [{"formula": "Ca3Ge4", "space_group": "P6_3/m", "share_of_atoms": 0.778, "formation_energy_eV_per_atom": -0.66, "structure_is_from": "the Materials Project"}, {"formula": "Ge", "share_of_atoms": 0.222}], "energy_above_that_mixture_meV_per_atom": -47}, "structure": {"cell": {"a": 3.974, "c": 15.719}, "sites": [["Ca", "3a", 0, 0, 0], ["Ge", "6c", 0, 0, 0.2015]], "relaxed_in": "r²SCAN", "before_relaxation": {"source": "a calculated one from the Materials Project", "space_group": "R-3m", "cell": {"a": 3.975, "c": 15.743}, "sites": [["Ca", "3a", 0, 0, 0], ["Ge", "6c", 0, 0, 0.2015]]}}, "notes_on_the_results": {"notes": ["Another structure of this formula, one from the Materials Project in space group P6_3mc, lies 5 meV per atom above the crystal, which counts as a tie, and its volume is about 2% smaller.", "No moments survive from a start with parallel spins.", "Its electrons could fill whole bands, but these overlap the next by at least 0.75 eV."]}, "run_times": {"relaxation_and_ground_state": ["r²SCAN single point, 3 runs (3 atoms): from 2 s (500 k-points, light settings) to 4 s (196 k-points, spin-polarised) on 4 vCPUs (AMD EPYC), summing to 9 s.", "r²SCAN relaxation (3 atoms, 675 k-points, 4 steps): 7 s on 4 vCPUs (AMD EPYC).", "r²SCAN relaxation (3 atoms, 4,000 k-points, 4 steps): 16 s on 16 vCPUs (Intel Xeon).", "r²SCAN single point with band energies (3 atoms, 700 k-points, bands at 396 k-points): 7 s on 4 vCPUs (AMD EPYC).", "Together these used 5.8 vCPU-minutes."]}}